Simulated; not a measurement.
{"formula": "HfRhIn", "space_group": "P-62m", "property": "relaxed structure and formation energy", "method": {"name": "r²SCAN", "program": "dft", "known_error": "On alloys and other crystals with few anions or none in our tests, it missed measured formation enthalpies by 0.05 eV per atom and volumes by 1.5% on average. Its competing phases and elements may have used any of our builds. Put on one zero, their energies agreed within 0.13 meV per atom in nine of ten, but about one magnetic run in fifty ended in another state."}, "notes": ["The values with spin–orbit coupling rest on a further run, with no atom moved and the spins started along c. All the others leave it out.", "The hull is built from a list of measured and predicted phases of these elements, in the same method. Most of those were relaxed by a learned potential and then loosely by DFT, which in a few left the potential's cell as it was.", "In our tests the cohesive energies of 22 transition metals missed by 0.4 eV per atom on average, and a compound carries its elements' errors in proportion.", "The states at the Fermi level are averaged over about 0.1 eV.", "A label such as Rh1 counts that element's sites, in the structure's order.", "The formation energy is relative to hcp Hf, fcc Rh and tetragonal In.", "Our list of phases has no other structure of this formula, so none was compared."], "caution": "Some of these results are doubtful; see the notes after them.", "structure": {"cell": {"a": 7.636, "c": 3.28}, "sites": [["Hf", "3f", 0.3903, 0, 0], ["Rh", "1a", 0, 0, 0], ["Rh", "2d", "1/3", "2/3", 0.5], ["In", "3g", 0.7218, 0, 0.5]], "relaxed_in": "r²SCAN", "before_relaxation": {"source": "a guess, made by putting other elements into a known structure and scaling its cell", "space_group": "P-62m", "cell": {"a": 7.002, "c": 3.965}, "sites": [["Hf", "3f", 0.4151, 0, 0], ["Rh", "1a", 0, 0, 0], ["Rh", "2d", "1/3", "2/3", 0.5], ["In", "3g", 0.7664, 0, 0.5]]}}, "values": {"formation_energy_eV_per_atom": -0.673, "energy_above_hull_meV_per_atom": 46, "cohesive_energy_eV_per_atom": 5.41, "band_gap_eV": 0.0, "states_at_fermi_level_per_eV_per_atom": 0.46, "unenhanced_sommerfeld_coefficient_mJ_per_K2_per_mol_of_atoms": 1.08, "density_g_per_cm3": 11.92, "volume_Å3_per_atom": 18.41, "magnetic_order": "ferromagnetic", "kind_of_order_is_decided_in_this_method": false, "net_moment_μB_per_formula_unit": 0.08, "formation_energy_with_spin_orbit_eV_per_atom": -0.676, "band_gap_with_spin_orbit_eV": 0.0, "states_at_fermi_level_with_spin_orbit_per_eV_per_atom": 0.48, "dimensions_of_bonding": 3, "is_polar": false, "nearest_neighbours_Å": {"Rh–In": 2.68, "Hf–Rh": 2.87}, "neighbours": {"Hf": "5 Rh (4 at 2.87 and 1 at 2.98 Å), 6 In (2 at 3.02 and 4 at 3.12 Å) and 2 Hf at 3.28 Å", "Rh1": "6 In at 2.68 Å and 3 Hf at 2.98 Å", "Rh2": "3 In at 2.78 Å, 6 Hf at 2.87 Å and 2 Rh at 3.28 Å", "In": "4 Rh (2 at 2.68 and 2 at 2.78 Å), 6 Hf (2 at 3.02 and 4 at 3.12 Å) and 2 In at 3.28 Å"}, "lowest_mixture_of_other_formulas": [{"formula": "Hf3Rh2In3", "space_group": "P-62m", "share_of_atoms": 0.533, "formation_energy_eV_per_atom": -0.642, "structure_is_by_analogy": true}, {"formula": "Hf2Rh3In2", "space_group": "R-3m", "share_of_atoms": 0.467, "formation_energy_eV_per_atom": -0.807, "structure_is_from": "Alexandria"}], "energy_above_that_mixture_meV_per_atom": 46}, "notes_on_the_results": {"notes": ["DFT reaches this structure both by itself and after a learned potential has taken the relaxation's first steps. No distortion of lower symmetry was looked for, except any that an order of spins or orbitals brings, so the crystal may be unstable against one.", "The crystal's relaxation moved far from the starting structure.", "The relaxed crystal is itself among the listed phases, one built by analogy with a form of HfRhGa.", "The magnetic order is undecided, since the lowest states are too close to rank with confidence. DFT often gives a metal weak moments that the real one lacks, so this one's may not be real."]}, "run_times": {"relaxation_and_ground_state": ["The learned potential PET-MAD, first guess at the structure, which DFT may not use (9 atoms): 13 s on 4 vCPUs (AMD EPYC).", "r²SCAN single point, 19 runs: from 8 s (9 atoms, 275 k-points, light settings) to 3.1 min (18 atoms, 150 k-points, spin-polarised, light settings) on 4 vCPUs, summing to 12 min.", "r²SCAN single point, 5 runs (18 atoms, spin-polarised): from 25 s (180 k-points, light settings) to 1.8 min (216 k-points, light settings) on 16 vCPUs (AMD EPYC), summing to 3.9 min.", "r²SCAN relaxation, 3 runs (9 atoms): from 11 s (128 k-points, 3 steps) to 60 s (275 k-points, 5 steps) on 4 vCPUs (AMD EPYC), summing to 2.1 min.", "r²SCAN relaxation (9 atoms, 735 k-points, spin-polarised, 5 steps): 30 s on 16 vCPUs (AMD EPYC).", "r²SCAN single point with band energies (9 atoms, 720 k-points, bands at 144 k-points, spin-polarised): 24 s on 16 vCPUs (AMD EPYC).", "r²SCAN single point with density of states (9 atoms, 144 k-points, 1,152-point k-mesh for the density of states, spin-polarised): 20 s on 16 vCPUs (AMD EPYC).", "r²SCAN+SOC single point with density of states (9 atoms, 144 k-points, 1,152-point k-mesh for the density of states): 39 s on 16 vCPUs (AMD EPYC).", "Together these used 2.5 vCPU-hours."]}}